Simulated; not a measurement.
{"formula": "Mn2(SO4)3", "space_group": "C2/c", "property": "orbital make-up of the electronic states", "method": {"name": "r²SCAN+U (U = 1.7 eV on Mn), with Löwdin's projections of the states", "program": "our DFT code", "known_error": "In our tests on eleven compounds of Cr to Ni, VASP's U, which acts on other orbitals than our DFT code's, gave the d states 1 to 9 points more of the valence edge, in one made the lowest empty state another band's, and moved the d states' centre up by up to 0.4 eV and the anion's p down by up to 0.6 in the five where those were compared, while another choice of orbitals often changes a share by 10 to 60% of itself."}, "notes": ["Our DFT code projects the states on free atoms' orbitals, made orthogonal by Löwdin's method, and our own script averages over energy, so counts and shares are approximate.", "A shell's centre is the mean energy of the middle 80% of its filled states, over all its element's atoms, and its marks are the means around their 10% and 90% points. Its count includes its share of the bonds, so a formally empty shell has one too.", "What a shell has below the lowest energy that is counted, as in the 2s bands of N, O and F, is left out, so its count can be short.", "Energies are from the valence-band top, and states are counted down to −12 eV. A shell may have gaps between its marks, so its centre is a mean and needn't be a level. Weight in a distant band can pull a mark far out, and the centre too.", "The U lowers the filled states of the shell that it acts on and raises the empty ones, so these figures depend on its size.", "The shares of the highest filled and the lowest empty state are means over any states that are degenerate with them. Those within 0.3 eV can differ, since a flatter band nearby can outweigh that state.", "The rest of the states lies in shells that aren't named, such as most elements' outer s, or in no orbital, as between the atoms. Most metals' empty p shells aren't projected on, so their neighbours' counts and shares take in part of that weight.", "The remaining notes are on the crystal's structure and ground state.", "In our tests on oxides, the gap in r²SCAN with a U missed measured ones by 0.5 eV on average, and was about as often too wide as too narrow.", "r²SCAN+U can choose the wrong magnetic order, or give one to a crystal that really has none."], "caution": "The crystal's structure or ground state is in some doubt; see the notes after the results.", "structure": {"cell": {"a": 13.096, "b": 8.309, "c": 9.036, "beta": 120.29}, "sites": [["Mn", "8f", 0.1183, 0.2501, 0.0384], ["S", "4e", 0, 0.0288, 0.25], ["S", "8f", 0.1454, 0.3934, 0.6616], ["O", "8f", 0.0201, 0.3671, 0.6191], ["O", "8f", 0.0571, 0.1247, 0.1779], ["O", "8f", 0.0937, 0.0747, 0.8851], ["O", "8f", 0.1688, 0.4291, 0.1916], ["O", "8f", 0.1712, 0.328, 0.5391], ["O", "8f", 0.2175, 0.3245, 0.8399]], "relaxed_in": "r²SCAN+U (U = 1.7 eV on Mn)", "starting_structure": "a calculated one from the Materials Project"}, "values": {"filled_shells": {"Mn 3d": {"electrons_per_atom": 4.9, "centre_eV": -3.35, "lower_mark_eV": -6.4, "upper_mark_eV": -1.0}, "S 3p": {"electrons_per_atom": 1.2, "centre_eV": -6.25, "lower_mark_eV": -7.6, "upper_mark_eV": -2.8}, "O 2p": {"electrons_per_atom": 4.9, "centre_eV": -3.08, "lower_mark_eV": -7.5, "upper_mark_eV": -0.4}}, "shares_within_0.3_eV_of_the_valence_band_top_percent": {"O 2p": 88, "Mn 3d": 9, "the rest": 2}, "shares_within_0.3_eV_of_the_conduction_band_bottom_percent": {"Mn 3d": 54, "O 2p": 36, "S 3p": 2, "the rest": 9}, "shares_of_the_highest_filled_state_percent": {"O 2p": 73, "Mn 3d": 23, "the rest": 4}, "shares_of_the_lowest_empty_state_percent": {"Mn 3d": 54, "O 2p": 34, "S 3p": 2, "the rest": 10}, "other_spins_edge_below_the_valence_band_top_eV": 0.21, "other_spins_edge_above_the_conduction_band_bottom_eV": 2.49, "top_and_bottom_have_opposite_spins": false}, "ground_state": {"method": "r²SCAN+U", "program": "our DFT code", "energy_above_hull_meV_per_atom": 42, "magnetic_order": "ferromagnetic"}, "notes_on_the_results": {"notes": ["The remaining notes are on the crystal's structure and ground state.", "The crystal lies 42 meV per atom above another structure of this formula, one from the Materials Project in space group P2_1/c.", "The gap depends on the magnetic order: on the k-points of the final runs in r²SCAN+U, an order with opposed spins at +3.0 meV per Mn has a gap about 0.4 eV wider than the given order's.", "The electrons with a U may settle in several states, and this is the lowest that a search found in this cell."]}, "run_times": {"this_property": ["Our DFT code, r²SCAN+U single point with density of states (34 atoms, 4×4×4 k-mesh, 567-point k-mesh for the density of states, spin-polarised): 2.4 min on 16 vCPUs (AMD EPYC)."]}}